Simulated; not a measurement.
{"formula": "AuAsO3", "space_group": "C2/m", "property": "phonon spectrum", "method": {"name": "harmonic phonons by finite displacements in r²SCAN", "program": "The DFT code for the forces and phonopy 4.13 for the interpolation, with our own scripts for the force constants and sums", "known_error": "In our tests on crystals that r²SCAN makes metals without moments, the entropy at 298 K was typically 2% from the measured one and at worst 13% too low (13 crystals), the highest optical frequency at Γ, without any longitudinal shift, typically 4% and at worst 14% (14), and the zone's boundary wasn't tested."}, "notes": ["The force constants are from frozen waves at 6 distinct wavevectors, on a superlattice that is at least 9 Å across. The softest waves were calculated again with more k-points.", "The electrons are smeared by 0.15 eV, which weakens any anomaly that comes from the Fermi surface.", "The sums over the modes are given whether or not the crystal survives to each temperature, and leave out anharmonicity, thermal expansion and the electrons' part.", "The k-points can move a metal's low modes far: in our tests a denser mesh raised one by half in one metal, and made a large imaginary one real in another.", "An instability that the Fermi surface causes between the calculated wavevectors could be missed, as could a weak one to a uniform strain.", "The Debye temperature is that of a Debye spectrum with the same mean frequency, and can lie far from the usual one, which rests on the sound waves.", "Wavevectors q are in the reciprocal axes of the conventional cell. After ≡ comes the shortest equivalent one.", "The values leave out spin–orbit coupling."], "caution": "Some of these results are doubtful; see the notes after them.", "values": {"has_imaginary_modes": false, "highest_frequency_cm-1": 760, "optical_frequencies_at_gamma_cm-1": [84, 94, 103, 114, 130, 196, 238, 268, 285, 301, 351, 373, 377, 396, 416, 486, 516, 518, 542, 548, 580, 642, 676, 679, 730, 744, 749], "frequencies_at_zone_boundary_cm-1": {"q = (0, 0, 1/2)": [35, 46, 49, 58, 103, 123, 131, 146, 185, 195, 274, 291, 313, 351, 363, 370, 392, 416, 500, 521, 537, 559, 569, 579, 637, 682, 720, 727, 735, 760], "q = (1, 0, 0) ≡ (0, 1, 0)": [38, 59, 78, 88, 115, 120, 126, 161, 239, 268, 281, 290, 309, 312, 313, 337, 423, 479, 508, 510, 542, 565, 596, 623, 653, 664, 671, 735, 736, 753], "q = (1/2, 1/2, 1/2)": [46, 76, 90, 107, 111, 111, 115, 197, 229, 244, 262, 276, 304, 317, 319, 335, 455, 466, 507, 509, 540, 565, 588, 629, 636, 662, 678, 733, 742, 747], "q = (1/2, 1/2, 0)": [49, 68, 91, 96, 106, 116, 120, 192, 230, 250, 261, 277, 310, 318, 326, 345, 455, 465, 509, 517, 542, 553, 589, 621, 639, 658, 687, 733, 744, 749], "q = (1, 0, 1/2) ≡ (0, 1, 1/2)": [57, 76, 81, 102, 122, 134, 135, 158, 228, 234, 283, 290, 300, 302, 318, 342, 419, 487, 503, 512, 551, 578, 585, 625, 654, 662, 670, 731, 736, 753]}, "dispersion_cm-1": {"(ζ, 0, 0)": {"ζ = 0": [0, 0, 0, 84, 94, 103, 114, 130, 196, 238, 268, 285, 301, 351, 373, 377, 396, 416, 486, 516, 518, 542, 548, 580, 642, 676, 679, 730, 744, 749], "ζ = 1/2*": [48, 68, 95, 95, 112, 119, 154, 194, 203, 229, 270, 273, 313, 316, 335, 373, 405, 486, 500, 535, 542, 544, 595, 624, 628, 659, 689, 733, 743, 750], "ζ = 1": [38, 59, 78, 88, 115, 120, 126, 161, 239, 268, 281, 290, 309, 312, 313, 337, 423, 479, 508, 510, 542, 565, 596, 623, 653, 664, 671, 735, 736, 753]}, "(0, ζ, 0)": {"ζ = 0": [0, 0, 0, 84, 94, 103, 114, 130, 196, 238, 268, 285, 301, 351, 373, 377, 396, 416, 486, 516, 518, 542, 548, 580, 642, 676, 679, 730, 744, 749], "ζ = 1/2*": [25, 36, 61, 97, 109, 116, 130, 156, 179, 249, 273, 274, 314, 337, 341, 370, 410, 455, 506, 521, 523, 542, 584, 589, 638, 664, 690, 732, 741, 751], "ζ = 1": [38, 59, 78, 88, 115, 120, 126, 161, 239, 268, 281, 290, 309, 312, 313, 337, 423, 479, 508, 510, 542, 565, 596, 623, 653, 664, 671, 735, 736, 753]}, "(0, 0, ζ)": {"ζ = 0": [0, 0, 0, 84, 94, 103, 114, 130, 196, 238, 268, 285, 301, 351, 373, 377, 396, 416, 486, 516, 518, 542, 548, 580, 642, 676, 679, 730, 744, 749], "ζ = 1/4*": [17, 24, 70, 81, 89, 104, 118, 131, 196, 219, 271, 288, 307, 349, 371, 372, 394, 416, 506, 518, 526, 539, 556, 580, 639, 680, 695, 736, 740, 752], "ζ = 1/2": [35, 46, 49, 58, 103, 123, 131, 146, 185, 195, 274, 291, 313, 351, 363, 370, 392, 416, 500, 521, 537, 559, 569, 579, 637, 682, 720, 727, 735, 760]}}, "density_of_states": {"bin_width_cm-1": 40, "percent_of_modes": [1, 7, 10, 6, 4, 4, 5, 8, 6, 3, 3, 2, 6, 8, 6, 5, 4, 3, 10]}, "mean_frequency_cm-1": 385, "mean_frequency_by_element_cm-1": {"Au": 105, "As": 304, "O": 505}, "debye_temperature_of_the_mean_frequency_K": 738, "widest_gap_cm-1": 0, "zero_point_energy_meV_per_atom": 71.5, "vibrational_free_energy_meV_per_atom": {"50 K": 71, "100 K": 69, "200 K": 59, "298 K": 42, "600 K": -45, "1000 K": -215}, "vibrational_entropy_J_per_K_mol_atoms": {"50 K": 2.2, "100 K": 6.0, "200 K": 13.4, "298 K": 19.9, "600 K": 34.5, "1000 K": 46.5}, "isochoric_heat_capacity_J_per_K_mol_atoms": {"50 K": 3.7, "100 K": 7.7, "200 K": 14.2, "298 K": 18.2, "600 K": 22.8, "1000 K": 24.1}, "isochoric_specific_heat_at_298_K_J_per_g_K": 0.285, "mean_on_site_force_constant_N_per_m": {"Au": 179, "As": 531, "O": 271}, "rms_displacement_along_one_axis_at_298_K_Å": null, "rms_displacement_along_one_axis_at_0_K_Å": null, "rms_displacement_by_axis_at_298_K_Å": null}, "structure": {"cell": {"a": 4.976, "b": 8.406, "c": 6.325, "beta": 104.47}, "sites": [["Au", "4g", 0, 0.1719, 0], ["As", "4h", 0, 0.3397, 0.5], ["O", "4i", 0.4386, 0, 0.6721], ["O", "8j", 0.1333, 0.1871, 0.3377]], "relaxed_in": "r²SCAN", "starting_structure": "a calculated one from the Open Quantum Materials Database"}, "ground_state": {"method": "r²SCAN", "program": "dft", "energy_above_hull_meV_per_atom": 57, "magnetic_order": "none"}, "notes_on_the_results": {"notes": ["No mode is imaginary at the wavevectors that were calculated. Between them the interpolation dips to 21i cm⁻¹ in a few modes, which is probably its own error. Calculated directly at q = (1/4, 0, −1/8), where it gave 21i, the lowest mode is 31 cm⁻¹.", "The zone's boundary is listed only where a wave doubles the cell. The softest mode there has 61% of its kinetic energy on As and 37% on O, and moves the atoms mostly along b.", "The spectrum has no gap wider than 6 cm⁻¹.", "The displacements are unsettled and may be far off, and the sums at 50 to 200 K are less sure than the rest, since they rest on the longest waves, which the interpolation makes too soft.", "It's calculated as a metal, without LO–TO splitting, so if the real crystal has a gap, the top of each band of modes may be too low.", "The dispersion's lines are in the reciprocal axes of the conventional cell, and run from Γ up to the wave that doubles the primitive cell. A point with * is interpolated, which is least sure for the lowest branches, and can make a real mode imaginary. On a superlattice under 10 Å across, a low mode with * can be off by half or more, as one was in our test of HfVGe. Here the interpolation may well make the lowest modes too soft.", "The remaining notes are on the crystal's structure and ground state.", "The ground state's bands, in r²SCAN, touch or overlap only slightly, and that functional can close a real gap."]}, "run_times": {"this_property": ["r²SCAN single point, 94 runs: from 10 s (10 atoms, 504 k-points) to 3.5 min (80 atoms, 72 k-points) on 16 vCPUs (AMD EPYC), summing to 70 min.", "phonopy, phonon spectrum and thermal properties from given force constants (10 atoms): 2 s on 4 vCPUs (AMD EPYC).", "phonopy, phonon density of states from given force constants (10 atoms): 2 s on 4 vCPUs (AMD EPYC).", "phonopy, phonon dispersion from given force constants (10 atoms): 2 s on 4 vCPUs (AMD EPYC).", "Together these used 19 vCPU-hours."]}}